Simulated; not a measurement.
{"formula": "Cu2SnTe3", "space_group": "Imm2", "property": "vacancy", "of": {"defect": "Te vacancy", "site": ["Te", "2b", 0, 0.5, 0.2203], "charge": 0}, "method": {"name": "r²SCAN+rVV10 supercell, relaxed in a fixed cell", "program": "dft", "known_error": "In 25 pure metals the vacancy's energy was 0.3 eV from the measured one on average and up to 1.1 eV off; no alloy or metallic compound was checked, and of magnetic compounds only two oxides, whose O vacancies were 0.3 and 0.9 eV too high."}, "notes": ["It is in a supercell of 48 atoms that repeats every 10.6 Å.", "In the compound the chemical potential of Te is at most its element's, and wherever it is lower, the vacancy costs less by as much.", "An element's sites are numbered in the order in which the structure lists them.", "The values leave out spin–orbit coupling.", "The remaining notes are on the crystal's structure and ground state.", "r²SCAN+rVV10 puts Cu's and Ag's filled d levels too high, so such a compound's gap is typically 0.6 to 1.1 eV too narrow, and can close."], "values": {"formation_energy_with_its_atom_put_in_its_element_eV": 1.31, "the_same_with_no_atom_moved_eV": 2.56, "element_as": "trigonal Te (space group P3_121)", "change_of_net_moment_muB": 0.0}, "structure": {"cell": {"a": 4.338, "b": 12.914, "c": 6.046}, "sites": [["Cu", "4d", 0, 0.3299, 0], ["Sn", "2a", 0, 0, 0.0269], ["Te", "2b", 0, 0.5, 0.2203], ["Te", "4d", 0, 0.1801, 0.2777]], "relaxed_in": "r²SCAN+rVV10", "starting_structure": "a calculated one from the Materials Project"}, "ground_state": {"method": "r²SCAN+rVV10", "program": "dft", "energy_above_hull_meV_per_atom": 18, "magnetic_order": "none"}, "notes_on_the_results": {"notes": ["Of the sites that DFT relaxed, the cheapest is Te1.", "Relaxing moves the nearest atoms: 2 Cu by 0.48 Å outwards on average; 2 Sn by 0.60 Å inwards on average. The only distance that shortens by 0.4 Å or more, to under 3.6 Å, is Sn–Sn, from 4.34 to 3.40 Å.", "A learned potential (PET-OMat) gave DFT its first guesses, and found no other low minimum by pushing the atoms around this vacancy. From the undistorted crystal, DFT reached the same energy. Also relaxed: Te2, 0.31 eV higher (its largest move is Sn's 0.62 Å). That comparison is only on the relaxation's coarser k-points."]}, "run_times": {"this_property": ["The learned potential PET-OMat, relaxations of a supercell with a vacancy (47 atoms, 2 defect positions): 34 s on 16 vCPUs (AMD EPYC).", "r²SCAN+rVV10 relaxation in a fixed cell, 5 runs (16 k-points): from 56 s to 91 s (both of those: 47 atoms, 7 steps) on 16 vCPUs (AMD EPYC), summing to 5.8 min.", "r²SCAN+rVV10 single point, 12 runs: from 16 s (6 atoms, 1,024 k-points) to 2.5 min (47 atoms, 128 k-points) on 16 vCPUs (AMD EPYC), summing to 16 min.", "r²SCAN+rVV10 single point (6 atoms, 128 k-points): 14 s on 4 vCPUs (AMD EPYC).", "Together these used 5.9 vCPU-hours.", "Its runs, timed or not, include those on the perfect crystal, but not any shared ones behind its element's energy."]}}